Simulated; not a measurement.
{"formula": "LaTiO3", "space_group": "R-3c", "property": "magnetic ground state among collinear orders", "method": {"name": "r²SCAN+U (U = 1.4 eV on Ti)", "program": "dft", "known_error": "On oxides and halides with a U in our tests, it told rightly whether a magnet has a net moment or is an antiferromagnet in 158 of 184, missed measured ordered moments by 0.3 μB on average, and gave an order to 10 of 11 that really have none. Its competing phases and elements may have used one too. Put on one zero, their energies agreed within 0.13 meV per atom in nine of ten, but about one magnetic run in fifty ended in another state."}, "notes": ["The moments are spins alone, and a site's is that within a sphere whose radius is about 0.4 of its atom's shortest bond.", "A U can give moments to a compound with one d electron that really has none, as it does the metal SrVO₃, and VO₂, whose ions really pair.", "With a U, an order of the d orbitals can distort a crystal far more than it really does."], "caution": "Some of these results are doubtful; see the notes after them.", "values": {"magnetic_order": "antiferromagnetic", "kind_of_order_is_decided_in_this_method": true, "net_moment_μB_per_formula_unit": 0.0, "site_moments_μB": {"Ti": [0.63, -0.63]}, "list_of_orders": [{"order": "spins opposed in none of the Ti–Ti pairs at 3.95 Å, half at 4.00 Å and all at 5.56 Å", "energy_meV_per_magnetic_atom": -4.9}, {"order": "parallel spins", "energy_meV_per_magnetic_atom": 0}, {"order": "spins opposed in all of the Ti–Ti pairs at 3.95 Å, half at 4.00 Å and all at 5.56 Å", "energy_meV_per_magnetic_atom": 1.4}, {"order": "spins opposed in half of the Ti–Ti pairs at 3.95 Å, half at 4.00 Å and all at 5.56 Å", "energy_meV_per_magnetic_atom": 2.0}, {"order": "the ground state's order (spins opposed in all of the Ti–Ti pairs at 3.95 Å, all at 4.00 Å and none at 5.56 Å)", "energy_meV_per_magnetic_atom": 13.7}]}, "measured": ["Measured on LaTiO3 (phase not stated): saturation moment per atom 0.0014 μB (polycrystal, 4.2 K, weak ferromagnet, approximate value).", "Measured on LaTiO3 (phase not stated): saturation moment per atom 0.0014 μB (4.2 K, weak ferromagnet)."], "structure": {"cell": {"a": 5.744, "c": 13.131}, "sites": [["La", "6a", 0, 0, 0.25], ["Ti", "6b", 0, 0, 0], ["O", "18e", 0.4198, 0, 0.25]], "relaxed_in": "r²SCAN+U (U = 1.4 eV on Ti)", "starting_structure": "a calculated one from the Open Quantum Materials Database"}, "ground_state": {"method": "r²SCAN+U", "program": "dft", "energy_above_hull_meV_per_atom": 11}, "notes_on_the_results": {"notes": ["By their coarse meshes of k-points, the list's energies can be several meV off.", "The crystal's relaxation began in space group Imma with 10 atoms in the primitive cell, and didn't keep that symmetry, though it ended within 0.03 Å of some that it had lacked.", "The crystal lies 11 meV per atom above another structure of this formula, a measured one (COD 1532652) in space group Pnma.", "Spins are opposed in all of the Ti–Ti pairs at 3.97 Å and in none at 5.49 Å. The spins form alternating (101) layers, 2.3 Å apart. The pairs that O bridges at over 140° are Ti–O–Ti at 3.97 Å (154°), all opposed.", "This is the lowest state found from ten collinear starts. The list's distances and energies, per Ti, are from rougher runs with fewer k-points, on the structure to which parallel spins first relaxed. With the two compared states relaxed and with the full k-points, this state lies 8.2 meV per Ti below parallel spins. The order that is lowest in the list ends 0.5 meV per Ti above this one. The list leaves out further states, from +2.7 up.", "This order ends lower than in the list, after a relaxation that strains the crystal by up to 3.9% and shifts atoms by up to 0.34 Å.", "Parallel spins gain 13.6 meV per Ti by a distortion that changes the crystal's symmetry, to which an opposed order led, and the comparison allows for that.", "The electrons with a U may settle in several states, and this is the lowest that a search found in this cell. The orbitals with a U have less symmetry than the starting structure, and the atoms were free to follow. A run that starts from free atoms' orbitals, with high parallel spins, ends instead in a metal. That lies 19 meV per atom above the lowest state that a search of the orbitals finds, with both on a starting guess that a learned potential had relaxed and DFT hadn't."]}}